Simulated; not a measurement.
{"formula": "CsNH2SO3", "space_group": "Pnma", "property": "dielectric response", "method": {"name": "r²SCAN perturbation theory, at 0 K", "program": "dft"}, "notes": ["Harmonic stretches of bonds to H lie several per cent above the real ones.", "Any group that turns in the real crystal, and would add to the static permittivity, is held here in one orientation.", "The indices and the reflectance, at normal incidence, hold well below the gap and above the vibrations, and the polarisability is by Clausius and Mossotti's relation. A single permittivity is a mean over directions, and the single index and the reflectance follow from the mean electronic permittivity. The principal indices are listed lowest first, and the birefringence is their spread.", "Tensors have x along a and y in the plane of a and b, and a Born tensor is that of the atom at its site's listed position, with a row for each direction of the field. An element's sites are numbered in the structure's order.", "The listed frequencies are harmonic, at Γ and transverse, with each degenerate set given once, and a negative one is imaginary. Stability away from Γ wasn't calculated.", "The remaining notes are on the crystal's structure and ground state.", "A real form can lie above another if it is made at high pressure or temperature. DFT can also misrank two forms, as r²SCAN puts rutile above anatase, and hcp Co above bcc.", "The gap in r²SCAN is typically 20 to 30% too narrow, by our tests."], "caution": "Some of these results are doubtful; see the notes after them.", "structure": {"cell": {"a": 8.625, "b": 6.577, "c": 8.49}, "sites": [["Cs", "4c", 0.1231, 0.25, 0.0803], ["N", "4c", 0.5029, 0.25, 1.0007], ["H", "8d", 0.0073, 0.1249, 0.4286], ["S", "4c", 0.1441, 0.25, 0.6334], ["O", "4c", 0.2943, 0.25, 0.5538], ["O", "8d", 0.1169, 0.0636, 0.7233]], "relaxed_in": "r²SCAN", "starting_structure": "a calculated one from the Materials Project"}, "values": {"static_permittivity": 6.19, "electronic_permittivity": 2.33, "ionic_permittivity": 3.86, "refractive_index": 1.53, "principal_refractive_indices": [1.512, 1.53, 1.541], "birefringence": 0.029, "reflectance_below_the_gap": 0.044, "electronic_polarisability_Å3_per_formula_unit": 8.84, "static_permittivity_tensor": [[6.33, 0, 0], [0, 7.1, 0], [0, 0, 5.15]], "electronic_permittivity_tensor": [[2.34, 0, 0], [0, 2.37, 0], [0, 0, 2.29]], "born_charges_e": [{"site": "Cs", "mean": 1.37, "tensor": [[1.43, 0, 0.07], [0, 1.35, 0], [-0.02, 0, 1.32]]}, {"site": "N", "mean": -1.07, "tensor": [[-1.28, 0, 0.51], [0, -0.85, 0], [0.39, 0, -1.08]]}, {"site": "H", "mean": 0.35, "tensor": [[0.33, 0.21, 0.04], [0.21, 0.45, 0.12], [0.03, 0.13, 0.25]]}, {"site": "S", "mean": 3.13, "tensor": [[3.2, 0, -0.04], [0, 3.3, 0], [-0.03, 0, 2.88]]}, {"site": "O1", "mean": -1.37, "tensor": [[-2.05, 0, 0.5], [0, -1.03, 0], [0.35, 0, -1.03]]}, {"site": "O2", "mean": -1.37, "tensor": [[-0.98, -0.14, 0.07], [-0.23, -1.84, 0.37], [0.07, 0.4, -1.3]]}], "infrared_active_frequencies_cm-1": [32, 37, 62, 79, 82, 84, 91, 93, 110, 114, 179, 392, 401, 402, 493, 546, 558, 560, 577, 583, 762, 777, 866, 873, 1044, 1044, 1049, 1207, 1208, 1247, 1600, 1602, 3418, 3420, 3491], "permittivity_that_each_adds": [0.14, 0.31, 1.18, 0.2, 0.51, 0.2, 0.61, 0.01, 0.01, 0.0, 0.16, 0.03, 0.0, 0.01, 0.11, 0.0, 0.03, 0.0, 0.03, 0.01, 0.09, 0.02, 0.01, 0.0, 0.01, 0.01, 0.03, 0.03, 0.04, 0.05, 0.0, 0.0, 0.0, 0.0, 0.0], "other_optical_frequencies_cm-1": [-24, 15, 32, 43, 49, 57, 59, 59, 61, 63, 76, 79, 79, 80, 82, 97, 99, 136, 138, 142, 143, 175, 382, 382, 393, 423, 425, 489, 538, 539, 548, 549, 552, 576, 587, 608, 608, 756, 760, 860, 868, 1041, 1044, 1047, 1055, 1056, 1194, 1201, 1208, 1237, 1249, 1703, 1705, 3400, 3401, 3484, 3484, 3490], "highest_polar_longitudinal_frequency_cm-1": 3501}, "ground_state": {"method": "r²SCAN", "program": "dft", "energy_above_hull_meV_per_atom": 86, "magnetic_order": "none"}, "notes_on_the_results": {"notes": ["Of the 3.86 that the ions add to the mean permittivity, 1.18 comes from the vibration at 62 cm⁻¹ (kinetic energy 39% Cs, 37% O and 18% S), 0.61 from that at 91 cm⁻¹ (56% O, 22% Cs and 22% S) and 0.51 from that at 82 cm⁻¹ (50% Cs, 26% O and 15% S).", "The lowest optical vibration's kinetic energy is 66% O and 25% N, and the highest one's 91% H.", "The lowest frequency is too near zero to tell whether the crystal would distort, since for such a vibration a real one under 46 cm⁻¹ can't be told from an imaginary one.", "By site, the lowest vibration's kinetic energy is 57% O2 and 25% N.", "The structure's symmetry forbids piezoelectricity.", "The remaining notes are on the crystal's structure and ground state.", "Another structure of this formula, a measured one (COD 8101552) in space group P2_1/c, lies 26 meV per atom below the crystal."], "on_the_method": {"known_error": "In our tests against measurements, in r²SCAN, electronic permittivities of main-group and closed-shell compounds were typically 4% too high (65 crystals), and static ones under 20 were 4% off (85, mostly measured at room temperature), but no tested crystal was molecular or hydrogen-bonded."}}, "run_times": {"this_property": ["r²SCAN DFPT Γ-point phonons, permittivity and Born charges with their ground state (32 atoms, 24 k-points, further k-points of its own for the field's response): 2.5 min on 16 vCPUs (Intel Xeon)."]}}